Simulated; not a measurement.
{"formula": "ZnGa2Te4", "space_group": "P-42m", "property": "Seebeck coefficient against doping and temperature", "of": {"carriers": "electrons"}, "method": {"name": "Boltzmann equation at a constant relaxation time, on HSE06's bands with spin–orbit coupling, as our own script fitted them to its levels and r²SCAN's", "program": "The DFT code and BoltzTraP2 26.3.1", "known_error": "In our tests on 16 doped crystals with gaps under 1 eV in r²SCAN, it missed 66 measured coefficients by 20 μV/K in the median, and nine in ten by under 70."}, "notes": ["BoltzTraP2 interpolated the bands from 175 k-points that symmetry leaves distinct, and misses further points near the edges by about 1 meV.", "Each mass is that of one parabolic band with as many electrons and the same conductivity or Seebeck coefficient.", "The values without an axis are for grains of all orientations side by side.", "While one sign of carrier conducts, the coefficient depends on how the relaxation time changes with energy, and not on its length. The second set of values has scattering in proportion to the density of states, which in doped crystals missed measurements by more, nearly always falling short, and sometimes had the wrong sign.", "Doping only moves the Fermi level in the static crystal's bands, which is crude at 10²¹ per cm³. Phonon drag and polarons are left out, and whether the crystal can be so doped or so heated isn't calculated.", "The remaining notes are on the crystal's structure and ground state.", "Without spin–orbit coupling, a narrow gap in r²SCAN+rVV10 of a compound of Sb, Te, Hg or Tl can be too wide as well as too narrow.", "With spin–orbit coupling a gap in r²SCAN+rVV10 is usually too narrow, so it needn't be nearer the real one than the gap without."], "caution": "Some of these results are doubtful; see the notes after them.", "values": {"net_doping_per_cm3": [1e+18, 1e+19, 1e+20, 1e+21], "seebeck_coefficient_microvolt_per_K": {"300 K": [-359, -193, -80, null], "600 K": [-496, -305, -143, null], "900 K": [-563, -370, -191, null]}, "seebeck_coefficient_with_scattering_by_density_of_states_microvolt_per_K": {"300 K": [-256, -92, -42, null], "600 K": [-382, -198, -80, null], "900 K": [-460, -270, -116, null]}, "seebeck_coefficient_by_axis_microvolt_per_K": {"a": {"300 K": [-362, -196, -83, null], "600 K": [-500, -310, -146, null], "900 K": [-568, -375, -195, null]}, "c": {"300 K": [-355, -190, -76, null], "600 K": [-488, -298, -136, null], "900 K": [-555, -362, -183, null]}}, "conductivity_over_relaxation_time_1e18_per_ohm_m_s": {"300 K": [0.11, 1.1, 10, null], "600 K": [0.1, 1.0, 9.7, null], "900 K": [0.098, 0.97, 9.3, null]}, "conductivity_over_relaxation_time_by_axis_1e18_per_ohm_m_s": {"a": {"300 K": [0.097, 0.95, 9.3, null], "600 K": [0.093, 0.93, 9.1, null], "900 K": [0.091, 0.9, 8.8, null]}, "c": {"300 K": [0.14, 1.3, 12, null], "600 K": [0.12, 1.2, 11, null], "900 K": [0.11, 1.1, 10, null]}}, "undoped_seebeck_coefficient_microvolt_per_K": {"600 K": -413, "900 K": -289}, "undoped_seebeck_coefficient_with_scattering_by_density_of_states_microvolt_per_K": {"600 K": -731, "900 K": -498}, "undoped_seebeck_coefficient_by_axis_microvolt_per_K": {"a": {"600 K": -361, "900 K": -259}, "c": {"600 K": -500, "900 K": -341}}, "undoped_conductivity_over_relaxation_time_1e18_per_ohm_m_s": {"600 K": 0.00011, "900 K": 0.0079}, "undoped_conductivity_over_relaxation_time_by_axis_1e18_per_ohm_m_s": {"a": {"600 K": 0.0001, "900 K": 0.0076}, "c": {"600 K": 0.00012, "900 K": 0.0086}}, "undoped_carriers_of_each_sign_per_cm3": {"600 K": 740000000000000.0, "900 K": 5.6e+16}, "fermi_level_above_the_conduction_band_bottom_eV": {"300 K": [-0.03, 0.04, 0.17, null], "600 K": [-0.14, -0.02, 0.15, null], "900 K": [-0.28, -0.1, 0.12, null]}, "conductivity_mass_in_electron_masses": {"300 K": [0.26, 0.26, 0.28, null], "600 K": [0.27, 0.28, 0.29, null], "900 K": [0.29, 0.29, 0.3, null]}, "seebeck_mass_in_electron_masses": {"300 K": [0.35, 0.42, 0.6, null], "600 K": [0.51, 0.53, 0.61, null], "900 K": [0.58, 0.59, 0.64, null]}, "highest_power_factor_over_relaxation_time_1e10_W_per_m_K2_s": {"300 K": 6.5, "600 K": 20, "900 K": 38}, "doping_at_that_power_factor_per_cm3": {"300 K": 8e+19, "600 K": 2e+20, "900 K": 3e+20}, "seebeck_coefficient_at_that_power_factor_microvolt_per_K": {"300 K": -92, "600 K": -116, "900 K": -122}, "with_a_coefficient_of_at_least_100_microvolt_per_K": {"highest_power_factor_over_relaxation_time_1e10_W_per_m_K2_s": {"300 K": 6.5}, "doping_at_that_power_factor_per_cm3": {"300 K": 6e+19}, "seebeck_coefficient_at_that_power_factor_microvolt_per_K": {"300 K": -101}}, "gap_of_these_bands_eV": 1.08}, "structure": {"cell": {"a": 5.906, "c": 6.006}, "sites": [["Zn", "1a", 0, 0, 0], ["Ga", "2f", 0.5, 0, 0.5], ["Te", "4n", 0.2679, 0.2679, 0.2324]], "relaxed_in": "r²SCAN+rVV10", "starting_structure": "a calculated one from the Alexandria database"}, "ground_state": {"method": "r²SCAN+rVV10", "program": "dft", "energy_above_hull_meV_per_atom": 7, "magnetic_order": "none"}, "notes_on_the_results": {"notes": ["The bands are r²SCAN's, corrected by a fit to HSE06's own levels at 36 k-points. Near the edges the fit misses a point that is left out of it by about 3 meV, on average.", "The bands have a gap of 1.08 eV, against a gap of 0.76 eV in r²SCAN with spin–orbit coupling.", "Within 0.3 eV of their bottom, the conduction bands have minima at A (one valley), at Γ (one valley, 0.05 eV higher), at A (one valley, 0.10 eV higher) and at Γ (one valley, 0.10 eV higher). Valleys with a barrier of under 15 meV between them count as one.", "The undoped values hang on the gap, and the coefficient above all on the assumption that electrons and holes have the same relaxation time. At 600 and 900 K they hold only for a perfect crystal, since a real one's defects can outnumber so few carriers. At 600 K the coefficient can be tens of μV/K off, since the sums count no state over 18 kT from the Fermi level. At 300 K the gap is too wide for the sums to give them.", "A null Seebeck coefficient at one doping is where the Fermi level would lie over 0.5 eV beyond the gap, which wasn't calculated.", "The highest power factor is sought among the dopings of 10¹⁷ to 10²¹ per cm³ that give the coefficient the carriers' own sign, and leave the Fermi level within 0.5 eV of the gap. At 300 K its coefficient is under 100 μV/K in size, so the carriers' own conduction of heat would leave a poor thermoelectric.", "The remaining notes are on the crystal's structure and ground state.", "The crystal lies 7 meV per atom above another structure of this formula, one from the Materials Project in space group I-4."]}, "run_times": {"this_property": ["r²SCAN single point, 2 runs (7 atoms): 7 s (48 k-points) and 12 s (192 k-points) on 4 vCPUs (AMD EPYC).", "r²SCAN single point with band energies, 5 runs (7 atoms, 48 k-points): from 7 s (bands at 7 k-points) to 15 s (bands at 54 k-points) on 4 vCPUs (AMD EPYC), summing to 45 s.", "r²SCAN+SOC single point with band energies, 3 runs (7 atoms, 48 k-points): from 14 s (bands at 30 k-points) to 54 s (bands at 83 k-points) on 16 vCPUs (Intel Xeon), summing to 2.0 min.", "r²SCAN+SOC single point with band energies, 3 runs (7 atoms, 48 k-points): from 14 s to 38 s (both of those: bands at 6 k-points) on 4 vCPUs (Intel Xeon), summing to 85 s.", "Gaussian-process model of a hybrid's correction to the bands, 3 runs: 1 s each on 4 vCPUs (Intel Xeon), summing to 3 s.", "HSE06+SOC single point with band energies, 2 runs (7 atoms, 3×3×3 k-mesh, light settings): 2.2 min (bands at 12 k-points) and 3.8 min (bands at 18 k-points) on 16 vCPUs (Intel Xeon).", "BoltzTraP2, band interpolation and Boltzmann transport (7 atoms, 10 bands, 175 irreducible k-points): 9 s on 4 vCPUs (Intel Xeon).", "BoltzTraP2, band interpolation and search for valleys (7 atoms, 10 bands, 175 irreducible k-points): 7 s on 4 vCPUs (Intel Xeon).", "Together these used 2.3 vCPU-hours."]}}